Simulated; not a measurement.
{"formula": "Rb3Ba2CeO6", "space_group": "C2/m", "property": "relaxed structure and formation energy", "method": {"name": "r²SCAN", "program": "dft", "known_error": "On oxides and halides in our tests, it missed measured formation enthalpies by 0.07 eV per atom and volumes by 1% on average. Its competing phases and elements may have used any of our builds. Put on one zero, their energies agreed within 0.13 meV per atom in nine of ten, but about one magnetic run in fifty ended in another state."}, "notes": ["A learned potential took the relaxation's first steps, and DFT finished it. No distortion of lower symmetry was looked for, except any that an order of spins or orbitals brings, so the crystal may be unstable against one.", "The hull is built from a list of measured and predicted phases of these elements, in the same method. Most of those were relaxed by a learned potential and then loosely by DFT, which in a few left the potential's cell as it was.", "The states at the Fermi level are averaged over about 0.1 eV.", "A label such as Rb1 counts that element's sites, in the structure's order.", "The formation energy is relative to bcc Rb, bcc Ba, fcc Ce and O₂ molecules.", "Our list of phases has no other structure of this formula, so none was compared.", "r²SCAN leaves the 4f electron of trivalent Ce at the Fermi level, which can make an insulator a metal. A partly filled 4f shell has several states in r²SCAN, and a calculation can end in one that is up to 0.1 eV per atom above the lowest.", "Without a U, r²SCAN can turn an insulating oxide or halide with moments into a metal.", "r²SCAN can give a metal moments that are too large, or that the real one lacks, and can choose the wrong order."], "caution": "Some of these results are doubtful; see the notes after them.", "structure": {"cell": {"a": 6.671, "b": 11.46, "c": 6.887, "beta": 109.35}, "sites": [["Rb", "2a", 0, 0, 0], ["Rb", "4g", 0, 0.3353, 0], ["Ba", "4h", 0, 0.1662, 0.5], ["Ce", "2d", 0, 0.5, 0.5], ["O", "4i", 0.2736, 0, 0.6914], ["O", "8j", 0.2066, 0.3567, 0.6921]], "relaxed_in": "r²SCAN", "before_relaxation": {"source": "a calculated one from the Alexandria database", "space_group": "C2/m", "cell": {"a": 6.725, "b": 11.651, "c": 6.967, "beta": 108.88}, "sites": [["Rb", "2a", 0, 0, 0], ["Rb", "4g", 0, 0.3375, 0], ["Ba", "4h", 0, 0.1668, 0.5], ["Ce", "2d", 0, 0.5, 0.5], ["O", "4i", 0.2771, 0, 0.6897], ["O", "8j", 0.207, 0.357, 0.6915]]}}, "values": {"formation_energy_eV_per_atom": -2.354, "energy_above_hull_meV_per_atom": 44, "cohesive_energy_eV_per_atom": 4.63, "band_gap_eV": 0.0, "states_at_fermi_level_per_eV_per_atom": 0.81, "unenhanced_sommerfeld_coefficient_mJ_per_K2_per_mol_of_atoms": 1.92, "density_g_per_cm3": 5.13, "volume_Å3_per_atom": 20.7, "magnetic_order": "ferromagnetic", "kind_of_order_is_decided_in_this_method": false, "net_moment_μB_per_formula_unit": 1.0, "dimensions_of_bonding": 3, "is_polar": false, "nearest_neighbours_Å": {"Ce–O": 2.27, "Ba–O": 2.67, "Rb–O": 2.87}, "neighbours": {"Rb1": "6 O (4 at 2.88 and 2 at 3.23 Å) [RbO₆ octahedron, uneven bonds, angles 70 to 110°]", "Rb2": "6 O (2 at 2.87, 2 at 2.90 and 2 at 3.23 Å) [RbO₆ octahedron, uneven bonds, angles 70 to 103°]", "Ba": "6 O (2 at 2.67, 2 at 2.68 and 2 at 2.71 Å) [BaO₆ octahedron, angles 71 to 100°]", "Ce": "6 O (4 at 2.27 and 2 at 2.31 Å) [CeO₆ octahedron, angles 87 to 93°]", "O1": "1 Ce at 2.31 Å, 2 Ba at 2.67 Å and 3 Rb (2 at 2.87 and 1 at 3.23 Å)", "O2": "1 Ce at 2.27 Å, 2 Ba at 2.68 and 2.71 Å and 3 Rb (1 at 2.88, 1 at 2.90 and 1 at 3.23 Å)"}, "shortest_distances_of_other_pairs_Å": {"Rb–Rb": 3.77, "Ba–Ba": 3.81, "Ba–Ce": 3.82, "Rb–Ce": 3.92, "Rb–Ba": 3.92}, "lowest_mixture_of_other_formulas": [{"formula": "Rb2BaCeO4", "space_group": "C2/m", "share_of_atoms": 0.667, "formation_energy_eV_per_atom": -2.626, "structure_is_from": "our own calculations"}, {"formula": "BaO", "space_group": "Fm-3m", "share_of_atoms": 0.167, "formation_energy_eV_per_atom": -2.759, "structure_is_from": "the Materials Project"}, {"formula": "Rb2O2", "space_group": "Immm", "share_of_atoms": 0.167, "formation_energy_eV_per_atom": -1.125, "structure_is_from": "the Materials Project"}], "energy_above_that_mixture_meV_per_atom": 44}, "notes_on_the_results": {"notes": ["Through its 6 O, Ba shares edges with 3 Ba and 3 Ce. Through its 6 O, Ce shares edges with 6 Ba. That count leaves out Rb.", "The magnetic order is undecided, since the lowest states are too close to rank with confidence.", "Its Fermi level lies about 0.2 eV below a gap of about 2.5 eV, with 1 hole between them for every 12 atoms."]}, "run_times": {"relaxation_and_ground_state": ["The learned potential PET-MAD, first guess at the structure, which DFT may not use (12 atoms): 11 s on 4 vCPUs (AMD EPYC).", "r²SCAN single point, 2 runs (12 atoms): 27 s (36 k-points, spin-polarised) and 29 s (5×5×5 k-mesh, light settings) on 4 vCPUs (Intel Xeon).", "r²SCAN single point, 33 runs (spin-polarised): from 6 s (12 atoms, 150 k-points, light settings) to 74 s (12 atoms, 448 k-points) on 16 vCPUs, summing to 14 min.", "r²SCAN relaxation, 2 runs (spin-polarised): 56 s (24 atoms, 225 k-points, 5 steps) and 77 s (12 atoms, 180 k-points, 9 steps) on 16 vCPUs.", "r²SCAN single point with band energies, 2 runs (12 atoms, 450 k-points, spin-polarised): 49 s (bands at 272 k-points) and 59 s (bands at 50 k-points) on 16 vCPUs (Intel Xeon).", "Together these used 4.9 vCPU-hours."]}}